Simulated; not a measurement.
{"formula": "HfTi5Pd6", "space_group": "Cmmm", "property": "plasma frequency and Fermi velocity", "method": {"name": "r²SCAN", "program": "The DFT code and BoltzTraP2 26.3.1", "known_error": "In our tests on 28 metals, its plasma frequencies missed the measured ones by 13% in the median and were mostly too high, most of all in the magnets Fe and FeSn, at 1.7 and 2.6 times the measured."}, "notes": ["The sums over the Fermi surface are at 300 K, without spin–orbit coupling. The plasma frequency is Drude's, unscreened. All electrons are taken to have one mean free path λ, which isn't calculated. Correlations that make electrons heavier are left out.", "These are the figures of the magnetic order that is given, and can change much with that order.", "The remaining notes are on the crystal's structure and ground state.", "r²SCAN can give a metal moments that are too large, or that the real one lacks, and can choose the wrong order."], "caution": "Some of these results are doubtful; see the notes after them.", "values": {"plasma_frequency_eV": 4.75, "rms_fermi_velocity_1e5_m_per_s": 4.15, "resistivity_times_mean_free_path_1e-16_ohm_m2": 9.61, "lowest_plasma_frequency_eV": 4.23, "highest_plasma_frequency_eV": 5.51, "resistivity_times_mean_free_path_along_best_axis_1e-16_ohm_m2": 7.49, "resistivity_times_mean_free_path_along_worst_axis_1e-16_ohm_m2": 11.6, "spin_polarisation_of_current_percent": 5}, "structure": {"cell": {"a": 4.055, "b": 12.133, "c": 7.734}, "sites": [["Hf", "2a", 0, 0, 0], ["Ti", "2d", 0, 0, 0.5], ["Ti", "4i", 0, 0.3239, 0], ["Ti", "4j", 0, 0.3344, 0.5], ["Pd", "4l", 0, 0.5, 0.2509], ["Pd", "8n", 0, 0.1671, 0.2554]], "relaxed_in": "r²SCAN", "starting_structure": "a calculated one from the Alexandria database"}, "ground_state": {"method": "r²SCAN", "program": "dft", "energy_above_hull_meV_per_atom": 62, "magnetic_order": "ferrimagnetic", "kind_of_order_is_decided_in_this_method": false}, "notes_on_the_results": {"notes": ["The plasma frequency is 5.51 eV along c, 4.42 along b and 4.23 along a, with a root mean square of 4.75.", "The resistivity times λ is 7.49 × 10⁻¹⁶ Ω m² along c, 10.8 along b and 11.6 along a, with a harmonic mean of 9.61.", "The mean plasma frequency is 3.44 eV for the majority spin and 3.28 eV for the minority spin, which add in squares. In these sums the two spins have 0.41 and 0.39 states per eV and atom, with root-mean-square velocities of 4.19 and 4.10 × 10⁵ m/s. With one relaxation time, the current's spin polarisation is 5%, in favour of the majority spin.", "A check of the slopes at some points suggests that the interpolation makes the plasma frequency about 4% too low.", "The remaining notes are on the crystal's structure and ground state.", "The magnetic order is undecided, since the lowest states are too close to rank with confidence."]}, "run_times": {"this_property": ["r²SCAN single point with band energies, 45 runs (12 atoms, 576 k-points, spin-polarised): from 32 s (bands at 420 k-points) to 2.1 min (bands at 386 k-points) on 16 vCPUs, summing to 57 min.", "BoltzTraP2, band interpolation and Boltzmann transport, 4 runs (12 atoms): from 6 s (24 bands, 81 irreducible k-points) to 16 s (25 bands, 1,254 irreducible k-points) on 4 vCPUs (AMD EPYC), summing to 38 s.", "BoltzTraP2, band interpolation and Boltzmann transport, 2 runs (12 atoms): 50 s (25 bands, 3,474 irreducible k-points) and 6.1 min (26 bands, 10,080 irreducible k-points) on 32 vCPUs.", "Together these used 19 vCPU-hours."]}}